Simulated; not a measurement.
{"formula": "Zn4Se3S", "space_group": "P-43m", "property": "pair of antisites", "of": {"defect": "S and Se on each other's sites", "charge": 0}, "method": {"name": "r²SCAN supercell, relaxed in a fixed cell", "program": "dft", "known_error": "It wasn't checked against measurement; in seven tests a larger cell changed it by up to 0.34 eV, and may change it by more where the two atoms aren't neighbours or leave their sites."}, "notes": ["Two nearby atoms of unlike elements, from among S and Se, were exchanged in a supercell of 64 atoms that repeats every 11.2 Å, and all atoms were relaxed in the fixed cell.", "Only the neutral defect was calculated, though in a crystal with a gap a charged one may cost less.", "The remaining notes are on the crystal's structure and ground state.", "The gap in r²SCAN is typically 20 to 30% too narrow, by our tests."], "caution": "Some of these results are doubtful; see the notes after them.", "values": {"energy_to_exchange_two_nearby_atoms_eV": -0.03}, "structure": {"cell": {"a": 5.597}, "sites": [["Zn", "4e", 0.2436, 0.2436, 0.2436], ["Se", "3c", 0, 0.5, 0.5], ["S", "1a", 0, 0, 0]], "relaxed_in": "r²SCAN", "starting_structure": "an ordered model of a disordered alloy, made by putting other elements into a structure from the Materials Project or the Crystallography Open Database and relaxing it with the learned potential PET-OMat"}, "ground_state": {"method": "r²SCAN", "program": "dft", "energy_above_hull_meV_per_atom": 7, "magnetic_order": "none"}, "notes_on_the_results": {"notes": ["The pair is S–Se (3.96 Å), whose exchange takes −0.03 eV. Since that is below zero, the crystal is lower with some atoms exchanged than in this order.", "The mean distance to the atoms that were nearest to each site goes from 2.36 to 2.46 Å with Se on S's site (4 Zn) and from 2.45 to 2.35 Å with S on Se's site (4 Zn).", "The crystal's gap in r²SCAN is 2.01 eV, and the swap leaves no level deep in it, and no free electrons or holes.", "A learned potential (PET-OMat) gave DFT its first guess, and found no other low minimum by pushing the atoms around this pair, leaving aside any in which it goes back. The relaxation kept any symmetry that the pair has, which may be all that stops its atoms from going back."]}, "run_times": {"this_property": ["The learned potential PET-OMat, relaxations of a supercell with an antisite pair (64 atoms, 1 defect position): 21 s on 16 vCPUs (AMD EPYC).", "r²SCAN relaxation in a fixed cell, 2 runs (64 atoms, 4 k-points): 11 s (2 steps) and 21 s (4 steps) on 16 vCPUs (AMD EPYC).", "r²SCAN single point, 3 runs (64 atoms): from 28 s (4 k-points, spin-polarised) to 66 s (3×3×3 k-mesh) on 16 vCPUs (AMD EPYC), summing to 2.1 min.", "r²SCAN single point, 2 runs (8 atoms): 4 s (32 k-points) and 11 s (6×6×6 k-mesh) on 4 vCPUs (AMD EPYC).", "Together these used 48 vCPU-minutes.", "Its runs, timed or not, include those on the perfect crystal."]}}